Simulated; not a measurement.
{"formula": "Tl2Zr3OF12", "space_group": "R-3m", "property": "infrared spectrum", "method": {"name": "r²SCAN, from the harmonic vibrations at Γ and the Born charges", "program": "dft", "known_error": "In our tests of r²SCAN on 200 measured infrared and Raman lines of 41 crystals, half of the frequencies were within 1.6% and nine in ten within 7%, soft ones worst, but no intensity was compared with a measurement."}, "notes": ["By symmetry, the optical modes are 11A1g + 17Eg, seen in Raman spectra alone; 13A2u + 18Eu, seen in infrared spectra alone; and 5A1u + 6A2g, seen in neither.", "Only a few kinds of bond are examined in naming a mode's motion, so it may also stretch others.", "The lines are at their harmonic, transverse frequencies. Stability away from Γ wasn't calculated. Intensities are areas, averaged over directions and for a mole of the formula as it's written. A relative one has the largest as 100, and is null where symmetry forbids the line. Brackets give the direction of the field that is absorbed. Only the main shares of the kinetic energy are given.", "The values leave out spin–orbit coupling.", "The remaining notes are on the crystal's structure and ground state.", "The gap of a halide in r²SCAN is typically 25 to 35% too narrow, by our tests."], "structure": {"cell": {"a": 7.742, "c": 29.855}, "sites": [["Tl", "3a", 0, 0, 0], ["Tl", "3b", 0, 0, 0.5], ["Tl", "6c", 0, 0, 0.1387], ["Zr", "18h", 0.1511, 0.8489, 0.2729], ["O", "6c", 0, 0, 0.2878], ["F", "18f", 0.3517, 0, 0], ["F", "18h", 0.1118, 0.8882, 0.5947], ["F", "18h", 0.1435, 0.8565, 0.2062], ["F", "18h", 0.1645, 0.8355, 0.9254]], "relaxed_in": "r²SCAN", "starting_structure": "a measured one from the Crystallography Open Database"}, "values": {"infrared_active_lines": 31, "strongest_line_cm-1": 450, "its_intensity_km_per_mol": 1583, "total_intensity_km_per_mol": 7798, "highest_polar_longitudinal_frequency_cm-1": 673, "lines": [{"frequency_cm-1": 26, "symmetry": "A2u (∥ c)", "relative_intensity": 0, "raman_active": false, "kinetic_energy": "Tl 86%"}, {"frequency_cm-1": 32, "symmetry": "Eu (⊥ c)", "relative_intensity": 2, "raman_active": false, "kinetic_energy": "Tl 78%"}, {"frequency_cm-1": 35, "symmetry": "Eg", "relative_intensity": null, "raman_active": true, "kinetic_energy": "Tl 98%"}, {"frequency_cm-1": 45, "symmetry": "A1g", "relative_intensity": null, "raman_active": true, "kinetic_energy": "Tl 100%"}, {"frequency_cm-1": 46, "symmetry": "A2u (∥ c)", "relative_intensity": 0, "raman_active": false, "kinetic_energy": "Tl 99%"}, {"frequency_cm-1": 49, "symmetry": "Eu (⊥ c)", "relative_intensity": 0, "raman_active": false, "kinetic_energy": "Tl 94%"}, {"frequency_cm-1": 64, "symmetry": "A2u (∥ c)", "relative_intensity": 8, "raman_active": false, "kinetic_energy": "Tl 68%, F 21%"}, {"frequency_cm-1": 69, "symmetry": "Eg", "relative_intensity": null, "raman_active": true, "kinetic_energy": "Zr 53%, F 44%"}, {"frequency_cm-1": 73, "symmetry": "Eu (⊥ c)", "relative_intensity": 4, "raman_active": false, "kinetic_energy": "Tl 77%"}, {"frequency_cm-1": 112, "symmetry": "Eg", "relative_intensity": null, "raman_active": true, "kinetic_energy": "F 99%"}, {"frequency_cm-1": 114, "symmetry": "A1u", "relative_intensity": null, "raman_active": false, "kinetic_energy": "Zr 62%, F 38%"}, {"frequency_cm-1": 114, "symmetry": "Eu (⊥ c)", "relative_intensity": 0, "raman_active": false, "kinetic_energy": "F 50%, Zr 46%"}, {"frequency_cm-1": 123, "symmetry": "A2g", "relative_intensity": null, "raman_active": false, "kinetic_energy": "F 69%, Zr 31%"}, {"frequency_cm-1": 130, "symmetry": "Eu (⊥ c)", "relative_intensity": 0, "raman_active": false, "kinetic_energy": "F 86%"}, {"frequency_cm-1": 135, "symmetry": "A2g", "relative_intensity": null, "raman_active": false, "kinetic_energy": "F 89%"}, {"frequency_cm-1": 138, "symmetry": "A2u (∥ c)", "relative_intensity": 0, "raman_active": false, "kinetic_energy": "F 97%"}, {"frequency_cm-1": 146, "symmetry": "Eg", "relative_intensity": null, "raman_active": true, "kinetic_energy": "F 71%, Zr 28%"}, {"frequency_cm-1": 158, "symmetry": "Eu (⊥ c)", "relative_intensity": 67, "raman_active": false, "kinetic_energy": "F 76%, Zr 23%"}, {"frequency_cm-1": 169, "symmetry": "Eg", "relative_intensity": null, "raman_active": true, "kinetic_energy": "F 79%, Zr 19%"}, {"frequency_cm-1": 170, "symmetry": "A1g", "relative_intensity": null, "raman_active": true, "kinetic_energy": "F 94%"}, {"frequency_cm-1": 173, "symmetry": "Eu (⊥ c)", "relative_intensity": 0, "raman_active": false, "kinetic_energy": "F 80%, Zr 19%"}, {"frequency_cm-1": 173, "symmetry": "A2g", "relative_intensity": null, "raman_active": false, "kinetic_energy": "Zr 52%, F 48%"}, {"frequency_cm-1": 175, "symmetry": "A1g", "relative_intensity": null, "raman_active": true, "kinetic_energy": "Zr 47%, F 39%"}, {"frequency_cm-1": 177, "symmetry": "A1u", "relative_intensity": null, "raman_active": false, "kinetic_energy": "F 86%"}, {"frequency_cm-1": 188, "symmetry": "Eg", "relative_intensity": null, "raman_active": true, "kinetic_energy": "F 94%"}, {"frequency_cm-1": 197, "symmetry": "A2u (∥ c)", "relative_intensity": 2, "raman_active": false, "kinetic_energy": "F 87%"}, {"frequency_cm-1": 203, "symmetry": "Eu (⊥ c)", "relative_intensity": 3, "raman_active": false, "kinetic_energy": "F 89%"}, {"frequency_cm-1": 214, "symmetry": "Eg", "relative_intensity": null, "raman_active": true, "kinetic_energy": "Zr 54%, F 46%"}, {"frequency_cm-1": 217, "symmetry": "A2u (∥ c)", "relative_intensity": 0, "raman_active": false, "kinetic_energy": "F 51%, O 33%, Zr 16%"}, {"frequency_cm-1": 223, "symmetry": "A1g", "relative_intensity": null, "raman_active": true, "kinetic_energy": "F 63%, O 26%"}, {"frequency_cm-1": 231, "symmetry": "Eu (⊥ c)", "relative_intensity": 39, "raman_active": false, "kinetic_energy": "F 50%, Zr 49%"}, {"frequency_cm-1": 244, "symmetry": "Eg", "relative_intensity": null, "raman_active": true, "kinetic_energy": "F 79%, Zr 20%"}, {"frequency_cm-1": 248, "symmetry": "Eu (⊥ c)", "relative_intensity": 5, "raman_active": false, "kinetic_energy": "F 90%"}, {"frequency_cm-1": 256, "symmetry": "Eg", "relative_intensity": null, "raman_active": true, "kinetic_energy": "F 60%, Zr 39%"}, {"frequency_cm-1": 274, "symmetry": "A1g", "relative_intensity": null, "raman_active": true, "kinetic_energy": "F 87%"}, {"frequency_cm-1": 280, "symmetry": "Eg", "relative_intensity": null, "raman_active": true, "kinetic_energy": "F 87%"}, {"frequency_cm-1": 286, "symmetry": "Eu (⊥ c)", "relative_intensity": 0, "raman_active": false, "kinetic_energy": "F 95%"}, {"frequency_cm-1": 290, "symmetry": "A1u", "relative_intensity": null, "raman_active": false, "kinetic_energy": "F 98%", "motion": "stretches Zr–F"}, {"frequency_cm-1": 297, "symmetry": "A2u (∥ c)", "relative_intensity": 11, "raman_active": false, "kinetic_energy": "F 86%"}, {"frequency_cm-1": 297, "symmetry": "A2g", "relative_intensity": null, "raman_active": false, "kinetic_energy": "F 100%", "motion": "stretches Zr–F"}, {"frequency_cm-1": 305, "symmetry": "A2u (∥ c)", "relative_intensity": 21, "raman_active": false, "kinetic_energy": "F 68%, Zr 30%"}, {"frequency_cm-1": 312, "symmetry": "Eu (⊥ c)", "relative_intensity": 10, "raman_active": false, "kinetic_energy": "F 98%", "motion": "stretches Zr–F"}, {"frequency_cm-1": 313, "symmetry": "A1g", "relative_intensity": null, "raman_active": true, "kinetic_energy": "F 80%, Zr 20%"}, {"frequency_cm-1": 324, "symmetry": "Eu (⊥ c)", "relative_intensity": 61, "raman_active": false, "kinetic_energy": "F 91%", "motion": "stretches Zr–F"}, {"frequency_cm-1": 328, "symmetry": "Eg", "relative_intensity": null, "raman_active": true, "kinetic_energy": "F 92%", "motion": "stretches Zr–F"}, {"frequency_cm-1": 328, "symmetry": "A2u (∥ c)", "relative_intensity": 0, "raman_active": false, "kinetic_energy": "F 81%, Zr 15%"}, {"frequency_cm-1": 329, "symmetry": "A2g", "relative_intensity": null, "raman_active": false, "kinetic_energy": "F 100%", "motion": "stretches Zr–F"}, {"frequency_cm-1": 337, "symmetry": "A1u", "relative_intensity": null, "raman_active": false, "kinetic_energy": "F 81%, Zr 19%", "motion": "stretches Zr–F"}, {"frequency_cm-1": 337, "symmetry": "A1g", "relative_intensity": null, "raman_active": true, "kinetic_energy": "F 72%, Zr 19%"}, {"frequency_cm-1": 357, "symmetry": "Eg", "relative_intensity": null, "raman_active": true, "kinetic_energy": "F 67%, Zr 28%", "motion": "stretches Zr–F"}, {"frequency_cm-1": 373, "symmetry": "A1g", "relative_intensity": null, "raman_active": true, "kinetic_energy": "Zr 50%, F 44%"}, {"frequency_cm-1": 373, "symmetry": "Eu (⊥ c)", "relative_intensity": 34, "raman_active": false, "kinetic_energy": "F 95%", "motion": "stretches Zr–F"}, {"frequency_cm-1": 381, "symmetry": "A1u", "relative_intensity": null, "raman_active": false, "kinetic_energy": "F 97%", "motion": "stretches Zr–F"}, {"frequency_cm-1": 392, "symmetry": "A2u (∥ c)", "relative_intensity": 10, "raman_active": false, "kinetic_energy": "F 70%, Zr 30%"}, {"frequency_cm-1": 394, "symmetry": "Eg", "relative_intensity": null, "raman_active": true, "kinetic_energy": "F 93%", "motion": "stretches Zr–F"}, {"frequency_cm-1": 400, "symmetry": "Eu (⊥ c)", "relative_intensity": 50, "raman_active": false, "kinetic_energy": "F 56%, Zr 42%", "motion": "stretches Zr–F"}, {"frequency_cm-1": 410, "symmetry": "A2g", "relative_intensity": null, "raman_active": false, "kinetic_energy": "F 94%", "motion": "stretches Zr–F"}, {"frequency_cm-1": 411, "symmetry": "A1g", "relative_intensity": null, "raman_active": true, "kinetic_energy": "F 51%, O 41%"}, {"frequency_cm-1": 418, "symmetry": "A2u (∥ c)", "relative_intensity": 0, "raman_active": false, "kinetic_energy": "O 43%, F 31%, Zr 25%"}, {"frequency_cm-1": 426, "symmetry": "Eg", "relative_intensity": null, "raman_active": true, "kinetic_energy": "F 92%", "motion": "stretches Zr–F"}, {"frequency_cm-1": 445, "symmetry": "Eu (⊥ c)", "relative_intensity": 7, "raman_active": false, "kinetic_energy": "F 83%, Zr 16%", "motion": "stretches Zr–F"}, {"frequency_cm-1": 450, "symmetry": "A2u (∥ c)", "relative_intensity": 100, "raman_active": false, "kinetic_energy": "F 79%, Zr 20%", "motion": "stretches Zr–F"}, {"frequency_cm-1": 495, "symmetry": "Eu (⊥ c)", "relative_intensity": 22, "raman_active": false, "kinetic_energy": "F 85%", "motion": "stretches Zr–F"}, {"frequency_cm-1": 498, "symmetry": "Eg", "relative_intensity": null, "raman_active": true, "kinetic_energy": "F 77%, Zr 18%", "motion": "stretches Zr–F"}, {"frequency_cm-1": 504, "symmetry": "Eg", "relative_intensity": null, "raman_active": true, "kinetic_energy": "F 96%", "motion": "stretches Zr–F"}, {"frequency_cm-1": 521, "symmetry": "A2u (∥ c)", "relative_intensity": 5, "raman_active": false, "kinetic_energy": "F 99%", "motion": "stretches Zr–F"}, {"frequency_cm-1": 529, "symmetry": "A1g", "relative_intensity": null, "raman_active": true, "kinetic_energy": "F 99%", "motion": "stretches Zr–F"}, {"frequency_cm-1": 570, "symmetry": "A1g", "relative_intensity": null, "raman_active": true, "kinetic_energy": "F 70%, Zr 29%", "motion": "stretches Zr–F"}, {"frequency_cm-1": 652, "symmetry": "Eu (⊥ c)", "relative_intensity": 27, "raman_active": false, "kinetic_energy": "O 74%, F 24%", "motion": "stretches Zr–O"}, {"frequency_cm-1": 658, "symmetry": "Eg", "relative_intensity": null, "raman_active": true, "kinetic_energy": "O 76%, F 21%", "motion": "stretches Zr–O"}]}, "ground_state": {"method": "r²SCAN", "program": "dft", "energy_above_hull_meV_per_atom": 0, "magnetic_order": "none"}, "notes_on_the_results": {"notes": ["The Born charges, as means over directions and each element's atoms, are 1.78 for Tl, 5.01 for Zr, −2.23 for O and −1.36 for F. A line's dipole needn't follow from the mean Born charges, since their principal values run from 1.05 to 2.31 for Tl, from −2.83 to −1.01 for O and from −2.69 to −0.61 for F."]}, "run_times": {"this_property": ["r²SCAN DFPT Γ-point phonons, permittivity and Born charges with their ground state (36 atoms, 25 k-points, further k-points of its own for the field's response): 98 s on 16 vCPUs (Intel Xeon)."]}}